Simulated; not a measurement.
{"material": "amorphous Ge₅S₄₈Te₄₇", "nominal_atomic_percent": {"Ge": 5.0, "S": 48.0, "Te": 47.0}, "how_its_cells_were_made": "A learned potential (a NEP) cooled 6 melts of about 100 atoms (starting temperature 1200 K) at 0.7 K/ps, under 0.3 GPa, and another, PET-MAD, annealed them. VASP, in r²SCAN+rVV10 without spin, then relaxed each glass's atoms and volume at 0 K. The melts were cooled under a load, which was chosen to bring six trial glasses near their measured densities. So fast a quench leaves more disorder than a real glass has, and the composition may really crystallise or unmix.", "cell": "Number 6 of 6. One cell's values scatter about the glass's.", "atoms_in_the_cell": {"Ge": 5, "S": 48, "Te": 47}, "structure": {"method": "A learned potential's quench, last relaxed in r²SCAN+rVV10 by our DFT code.", "cubic_cell_side_angstrom": 14.557, "positions_angstrom": {"Ge": [[6.45, 13.57, 6.01], [1.71, 8.25, 8.71], [5.25, 13.91, 9.1], [4.91, 13.28, 3.07], [5.05, 10.98, 10.92]], "S": [[8.21, 12.27, 6.49], [1.18, 11.99, 2.48], [13.39, 5.31, 0.61], [3.38, 13.14, 4.73], [2.42, 3.78, 0.38], [4.02, 14.3, 1.34], [8.55, 12.92, 0.66], [6.22, 11.54, 12.8], [5.9, 11.32, 2.78], [6.02, 5.22, 11.33], [12.02, 8.63, 13.98], [12.62, 5.6, 7.21], [1.02, 0.72, 3.34], [14.32, 8.96, 3.13], [4.64, 12.22, 6.08], [3.13, 13.87, 8.37], [9.59, 7.26, 4.02], [13.1, 5.35, 13.13], [9.46, 10.9, 3.57], [3.11, 9.91, 8.34], [7.26, 3.75, 14.37], [10.12, 14.36, 10.53], [8.22, 3.0, 12.72], [14.26, 11.18, 6.15], [10.84, 1.54, 7.78], [0.59, 1.79, 12.61], [12.89, 10.17, 12.95], [0.01, 8.74, 10.12], [12.02, 14.46, 13.03], [5.82, 6.88, 4.67], [6.46, 0.53, 7.65], [9.57, 1.14, 6.18], [10.81, 7.63, 9.54], [0.8, 7.63, 6.75], [2.97, 11.47, 11.32], [10.2, 3.21, 13.07], [9.75, 1.57, 9.52], [2.9, 6.56, 9.67], [8.58, 13.05, 10.07], [0.91, 8.21, 11.91], [12.52, 2.4, 5.28], [9.42, 12.3, 13.47], [5.33, 8.78, 10.74], [14.55, 13.52, 3.23], [5.48, 0.25, 11.08], [6.04, 11.78, 9.1], [11.22, 0.31, 2.38], [6.5, 0.02, 4.03]], "Te": [[5.62, 8.43, 0.79], [0.52, 4.91, 3.53], [10.6, 9.72, 1.14], [4.51, 8.53, 6.78], [12.86, 1.96, 12.08], [3.63, 6.98, 14.09], [10.72, 5.71, 12.84], [13.85, 13.21, 9.43], [11.32, 5.26, 9.17], [9.87, 6.66, 1.63], [12.66, 9.76, 7.52], [3.81, 2.56, 13.4], [0.38, 2.55, 5.93], [5.78, 1.69, 0.54], [3.4, 12.62, 13.56], [3.89, 3.2, 3.49], [3.1, 5.86, 4.09], [8.03, 9.02, 4.35], [2.06, 0.29, 10.31], [7.89, 4.59, 9.94], [6.7, 5.02, 5.84], [7.36, 6.67, 8.2], [11.5, 11.76, 8.97], [0.08, 3.93, 8.39], [4.6, 4.14, 7.58], [12.66, 3.13, 1.39], [7.29, 6.5, 12.96], [1.38, 5.89, 11.42], [1.59, 8.14, 0.91], [9.94, 3.9, 2.5], [9.88, 13.48, 5.23], [7.49, 13.53, 12.24], [9.23, 0.65, 1.09], [0.81, 1.83, 0.75], [9.89, 8.45, 7.45], [2.3, 8.76, 5.09], [3.57, 2.1, 6.0], [2.41, 2.97, 9.62], [7.71, 8.51, 10.98], [0.68, 12.97, 13.31], [13.99, 13.48, 6.7], [14.36, 10.88, 0.4], [11.93, 10.12, 3.6], [3.79, 9.95, 2.23], [13.2, 6.93, 3.95], [13.01, 14.11, 0.71], [11.28, 4.45, 5.1]]}}, "density": {"method": "The volume that VASP's r²SCAN+rVV10 gave after the learned potential's quench.", "known_error": "It was about 4% under the measured density in 32 chalcogenide glasses and films.", "g_per_cm3": 4.25}, "thermal_conductivity": {"method": "Calculated by the harmonic theory of Allen and Feldman, in r²SCAN+rVV10 without spin, by our plane-wave PAW DFT code. That relaxed the cell's atoms again at its volume, to 0.003 eV/Å, and found its force constants by perturbation theory, at 300 eV and Γ. They were interpolated to 4×4×4 wavevectors. The long-ranged forces of the Born charges are left out in this cell, where the filled and empty levels at that k-point, which may be a defect's, lie within 0.5 eV, and the levels there are smeared by 0.05 eV. A mode's diffusivity sums its couplings to the others by the heat flux, and we gave that sum's delta function a Gaussian's standard deviation of 0.4 meV, which is four spacings of the lower half of the modes. The modes have Bose–Einstein statistics, and the structure is frozen at every temperature. Anharmonicity, the long free paths of sound waves, any electrons' heat and a film's interfaces are left out.", "known_error": "It usually reads low, and it failed its check on changes. For about 35 chalcogenide glasses and films at room temperature, it gave a median of about 0.75 of the measured value, and 0.6 to 1.15 for eight in ten. Most bulk selenides read about 0.7, as did Ge₂Sb₂Te₅, the best-measured film, while one laboratory's films and two Te-rich glasses mostly read high. It followed the changes among bulk Ge–Ga–Se glasses, but among like tellurides it did worse than assuming none. Other temperatures are unchecked, and many such glasses soften or crystallise below 600 K.", "at_300_k_w_per_m_k": 0.134, "along_x_y_and_z_at_300_k_w_per_m_k": [0.146, 0.119, 0.136], "by_temperature_w_per_m_k": {"100 K": 0.123, "150 K": 0.129, "200 K": 0.132, "250 K": 0.133, "300 K": 0.134, "400 K": 0.135, "500 K": 0.135, "600 K": 0.135}}, "run_times": ["r²SCAN+rVV10 relaxation, perturbation theory and Allen–Feldman sums in our DFT code (100 atoms): 606 s on 16 vCPUs (AMD EPYC)."]}